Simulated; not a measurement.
{"material": "amorphous SiO₂/largely crystalline HfO₂ with an oxide layer of 50% Cs and 50% Sc", "family": "dipole layers between amorphous silica and largely crystalline hafnia", "design": {"dopant": "Cs", "codopant": "Sc", "share": 50}, "added_cations_1e14_per_cm2": {"Cs": 3.63, "Sc": 3.63}, "method": "Learned potentials made this structure. NEP89 quenched the two films, and PET-MAD relaxed them, and then, with every mass set to 25 u, melted the middle of the stack at 5000 K, held it at 3200 K for 4.5 ps, cooled it to 1400 K in 9 ps and then to 100 K, and relaxed it. r²SCAN at 500 eV (PAW, Γ point, dipole correction) then relaxed it for up to 12 steps, towards 0.12 eV/Å. Atoms tagged 0 stayed where the potentials put them, and those tagged 2 moved as one body. The undoped stacks' and crystalline oxides' values were calculated beforehand in the DFT code, with the same PAW files. A threshold shift is the vacuum step of a blank, which is the same stack with a layer of HfO₂, less this stack's.", "check_against_measurements": "This method missed its check: for six elements, differences between mean shifts were 0.32 V off, where 0.25 was allowed and predicting no change gives 0.44. That supports a large change's direction, and not its size. The other quantities are unchecked. No measured shift was compared for Cs. Measured with Sc alone, in other stacks: −0.05 V for a whole film of its oxide, with fixed charge taken out (Adachi et al., ECS Transactions 11(4), 157, 2007).", "limits": "There is no silicon channel, gate metal or fixed charge, and the layer was put at the interface by hand. The potentials have no explicit long-range electrostatics. PET-MAD's energies favour large dipoles more than r²SCAN's do, so it probably exaggerates differences between layers. The slab's free faces can set its gap. The melt's height is fixed by an assumed volume for each oxide, which the added thickness mostly repeats.", "note": "This is one small glass. Its step scatters from glass to glass by 0.6 to 1.2 V, depending on the layer, so only the mean of many is a prediction. A state's shares are as the DFT code divides it among the atoms, and another division would give other shares.", "zero_of_the_shifts": "The blank only adds HfO₂ to HfO₂, which should shift nothing, yet its vacuum step lies 0.26 ± 0.05 V from that of the stack with no layer, for an unknown cause. So the zero of these shifts is unsure by about that much, and those from the blank were mostly more negative than the measured ones.", "threshold_shift_of_all_cells_V": {"mean": -1.004, "standard_error": 0.094, "cells": 127, "mean_from_the_stack_with_no_layer": -0.738}, "r2SCAN": {"vacuum_step_hafnia_less_silica_eV": -0.128, "slab_gap_eV": 3.996, "highest_filled_state_shares": {"Si": 0.0, "O": 0.95, "Hf": 0.05, "Cs": 0.0, "Sc": 0.0}, "lowest_empty_state_shares": {"Si": 0.21, "O": 0.67, "Hf": 0.01, "Cs": 0.09, "Sc": 0.02}, "threshold_shift_V": -1.265, "largest_force_left_eV_per_angstrom": 0.326, "dopants": {"Cs": {"effective_coordination_number": 6.99, "oxygen_bond_angstrom": 3.226, "share_of_its_oxygens_on_Si": 0.35, "share_of_its_oxygens_on_Hf": 0.52}, "Sc": {"effective_coordination_number": 4.53, "oxygen_bond_angstrom": 2.036, "share_of_its_oxygens_on_Si": 0.15, "share_of_its_oxygens_on_Hf": 0.62}}, "Si_O_Si_bridges": 48, "oxygens_on_one_Si": 1, "O_O_bonds": 0}, "structure_from_the_learned_potentials": {"cell_angstrom": [10.5, 10.5, 30.0], "elements": "Si O O O O O O O O O Si Si O Si O O O O O Si O O Si Si Si O O Si O O O O O Si Si Si Si O O O Si O Si O O Si O Si O O O O O O O Si Si O O Si O Si Si O O Si O O O O O Si Hf Hf O Hf Hf O O O Hf O Hf O O O O O O O O O O O Hf Hf O O O O O O O O O O O Hf O O O Hf O Hf Hf O Hf O O Hf O Hf Hf O O Hf O O Hf O O Hf Hf O Hf O O O Hf O Hf O O Hf O O Cs O Cs Sc O O Sc Sc Cs Cs Sc O O O", "tags": "0100100000001111101000011001101000111101010101101010101100100110000111101112121222122222222111221122211212211212121112121222111221112121111212211111111111111111", "positions_angstrom": [[1.001, 0.464, 6.465], [10.364, 1.218, 10.262], [0.733, 9.462, 5.838], [10.414, 1.648, 6.123], [2.835, 8.971, 12.286], [9.079, 9.995, 8.802], [3.467, 5.588, 7.677], [7.79, 6.24, 5.477], [2.524, 7.428, 5.852], [0.857, 7.606, 7.79], [3.625, 1.691, 6.928], [9.263, 5.832, 6.06], [9.196, 1.904, 12.58], [4.219, 9.585, 11.85], [6.34, 2.038, 12.598], [7.694, 4.129, 12.436], [7.304, 6.652, 11.859], [1.061, 4.887, 8.026], [1.524, 9.168, 14.525], [0.24, 6.236, 8.42], [2.949, 3.075, 7.415], [9.174, 3.035, 8.156], [0.988, 7.881, 6.187], [8.208, 5.347, 11.502], [2.359, 3.79, 11.464], [4.939, 6.402, 5.529], [7.831, 2.153, 6.099], [0.142, 1.446, 11.802], [0.351, 6.413, 10.021], [4.55, 7.909, 7.609], [4.924, 1.848, 10.338], [6.599, 3.22, 8.156], [0.977, 0.293, 8.071], [2.572, 4.368, 8.289], [7.788, 2.574, 12.014], [0.121, 10.301, 9.397], [0.576, 6.326, 11.614], [7.409, 9.033, 10.675], [10.41, 6.859, 5.467], [5.421, 8.526, 12.296], [3.802, 6.824, 6.644], [7.777, 2.376, 10.411], [9.294, 2.764, 6.533], [8.093, 4.835, 9.948], [5.089, 1.95, 6.261], [6.437, 7.841, 11.189], [2.701, 3.979, 9.881], [7.906, 3.385, 9.134], [1.217, 2.694, 11.895], [3.947, 0.714, 8.162], [4.338, 0.551, 12.592], [9.305, 6.053, 7.684], [0.751, 9.278, 10.391], [6.349, 5.993, 7.639], [1.812, 5.268, 11.965], [4.814, 1.98, 11.936], [7.565, 9.588, 9.133], [6.233, 4.165, 5.702], [0.653, 7.663, 12.548], [6.339, 5.727, 6.032], [6.504, 0.295, 8.907], [4.97, 0.542, 9.363], [1.331, 9.15, 12.888], [2.498, 0.951, 6.017], [7.126, 8.416, 8.114], [6.422, 2.822, 6.57], [9.533, 4.225, 5.807], [9.687, 5.616, 12.097], [5.648, 7.186, 9.94], [3.767, 3.222, 12.202], [4.445, 9.798, 10.27], [5.906, 7.376, 8.344], [1.804, 2.711, 20.409], [8.762, 2.789, 20.446], [8.496, 1.609, 18.644], [8.781, 7.034, 24.104], [5.244, 7.981, 20.346], [1.777, 8.288, 22.52], [1.705, 9.506, 18.79], [1.78, 0.314, 22.715], [3.53, 9.7, 23.004], [5.28, 8.288, 22.522], [6.967, 5.424, 19.021], [0.033, 5.884, 24.528], [3.53, 3.077, 24.475], [8.78, 5.562, 22.718], [0.03, 8.324, 24.477], [5.278, 3.038, 22.518], [7.026, 3.076, 24.474], [7.029, 8.327, 24.479], [3.531, 0.637, 24.528], [10.388, 3.481, 16.517], [3.472, 4.157, 20.8], [8.725, 9.528, 18.859], [3.53, 4.449, 23.004], [0.03, 9.699, 23.006], [1.567, 4.121, 18.991], [5.218, 6.602, 18.7], [0.03, 3.076, 24.473], [7.029, 0.637, 24.533], [1.78, 3.039, 22.519], [7.073, 9.446, 20.897], [0.011, 4.14, 20.962], [3.531, 5.886, 24.531], [3.493, 6.906, 20.525], [8.779, 8.288, 22.522], [5.282, 0.313, 22.714], [10.48, 0.165, 18.901], [5.248, 4.125, 18.943], [5.279, 5.563, 22.715], [1.654, 6.656, 18.805], [7.029, 9.699, 23.008], [1.969, 1.598, 18.495], [1.781, 7.034, 24.102], [5.261, 2.77, 20.397], [7.269, 4.783, 17.121], [7.007, 0.221, 19.317], [8.779, 0.312, 22.719], [3.53, 1.613, 20.533], [5.28, 1.784, 24.102], [7.019, 6.953, 20.501], [8.78, 1.785, 24.104], [5.279, 7.034, 24.104], [7.028, 5.888, 24.528], [3.516, 9.428, 20.736], [3.632, 0.165, 18.95], [7.024, 1.631, 20.759], [0.03, 0.637, 24.529], [1.781, 1.786, 24.102], [0.032, 6.946, 20.822], [0.015, 9.457, 20.756], [1.782, 8.108, 20.346], [7.028, 4.45, 23.003], [0.022, 1.633, 20.338], [0.031, 4.45, 23.003], [3.646, 10.327, 16.933], [7.053, 4.184, 20.789], [8.907, 6.676, 18.817], [8.777, 8.082, 20.37], [1.783, 5.564, 22.712], [0.019, 5.534, 19.44], [3.526, 8.328, 24.474], [8.779, 3.038, 22.52], [3.501, 5.362, 19.047], [8.933, 4.17, 19.004], [5.408, 9.387, 18.891], [6.844, 10.26, 14.777], [1.815, 1.875, 15.498], [10.063, 6.641, 15.629], [10.194, 1.79, 15.39], [8.277, 2.008, 15.627], [3.147, 4.709, 17.098], [1.923, 10.482, 16.072], [8.476, 3.23, 17.204], [4.107, 7.439, 16.06], [5.168, 3.016, 15.942], [1.823, 3.207, 17.117], [5.377, 1.404, 18.774], [0.609, 0.17, 12.72], [0.006, 0.319, 16.798]]}, "structure_after_r2SCAN": {"cell_angstrom": [10.5, 10.5, 30.0], "elements": "Si O O O O O O O O O Si Si O Si O O O O O Si O O Si Si Si O O Si O O O O O Si Si Si Si O O O Si O Si O O Si O Si O O O O O O O Si Si O O Si O Si Si O O Si O O O O O Si Hf Hf O Hf Hf O O O Hf O Hf O O O O O O O O O O O Hf Hf O O O O O O O O O O O Hf O O O Hf O Hf Hf O Hf O O Hf O Hf Hf O O Hf O O Hf O O Hf Hf O Hf O O O Hf O Hf O O Hf O O Cs O Cs Sc O O Sc Sc Cs Cs Sc O O O", "tags": "0100100000001111101000011001101000111101010101101010101100100110000111101112121222122222222111221122211212211212121112121222111221112121111212211111111111111111", "positions_angstrom": [[1.001, 0.464, 6.465], [10.284, 1.334, 10.118], [0.733, 9.462, 5.838], [10.414, 1.648, 6.123], [2.724, 8.876, 12.001], [9.079, 9.995, 8.802], [3.467, 5.588, 7.677], [7.79, 6.24, 5.477], [2.524, 7.428, 5.852], [0.857, 7.606, 7.79], [3.625, 1.691, 6.928], [9.263, 5.832, 6.06], [9.16, 2.066, 12.464], [4.125, 9.528, 11.743], [6.204, 1.971, 12.499], [7.47, 4.164, 12.387], [7.347, 6.7, 11.855], [1.061, 4.887, 8.026], [1.242, 9.193, 14.02], [0.24, 6.236, 8.42], [2.949, 3.075, 7.415], [9.174, 3.035, 8.156], [0.988, 7.881, 6.187], [8.139, 5.324, 11.485], [2.357, 3.856, 11.418], [4.939, 6.402, 5.529], [7.831, 2.153, 6.099], [0.078, 1.623, 11.654], [0.274, 6.391, 9.993], [4.55, 7.909, 7.609], [4.825, 1.848, 10.276], [6.599, 3.22, 8.156], [0.977, 0.293, 8.071], [2.572, 4.368, 8.289], [7.636, 2.6, 12.03], [0.076, 10.394, 9.389], [0.488, 6.238, 11.577], [7.404, 9.044, 10.668], [10.41, 6.859, 5.467], [5.349, 8.509, 12.25], [3.802, 6.824, 6.644], [7.711, 2.4, 10.412], [9.294, 2.764, 6.533], [8.061, 4.848, 9.915], [5.089, 1.95, 6.261], [6.428, 7.852, 11.188], [2.773, 4.049, 9.862], [7.906, 3.385, 9.134], [1.131, 2.847, 11.682], [3.947, 0.714, 8.162], [4.162, 0.505, 12.472], [9.305, 6.053, 7.684], [0.741, 9.426, 10.478], [6.349, 5.993, 7.639], [1.824, 5.323, 11.936], [4.698, 1.934, 11.872], [7.565, 9.588, 9.133], [6.233, 4.165, 5.702], [0.439, 7.647, 12.305], [6.339, 5.727, 6.032], [6.504, 0.295, 8.907], [4.973, 0.533, 9.346], [1.108, 9.211, 12.332], [2.498, 0.951, 6.017], [7.126, 8.416, 8.114], [6.422, 2.822, 6.57], [9.533, 4.225, 5.807], [9.655, 5.425, 12.046], [5.668, 7.165, 9.934], [3.694, 3.205, 12.176], [4.479, 9.748, 10.188], [5.906, 7.376, 8.344], [1.178, 2.886, 19.547], [8.133, 2.98, 19.576], [7.852, 1.804, 17.789], [8.142, 7.187, 23.234], [4.609, 8.154, 19.48], [1.138, 8.441, 21.65], [1.114, 9.692, 17.881], [1.141, 0.467, 21.844], [2.891, 9.854, 22.133], [4.64, 8.442, 21.652], [6.311, 5.615, 18.146], [-0.606, 6.037, 23.657], [2.891, 3.23, 23.604], [8.141, 5.715, 21.848], [-0.609, 8.477, 23.606], [4.639, 3.191, 21.648], [6.387, 3.229, 23.604], [6.39, 8.48, 23.609], [2.892, 0.79, 23.658], [9.757, 3.656, 15.752], [2.849, 4.328, 19.934], [8.079, 9.714, 18.008], [2.891, 4.602, 22.133], [-0.609, 9.852, 22.136], [0.953, 4.318, 18.154], [4.57, 6.812, 17.82], [-0.608, 3.229, 23.602], [6.39, 0.79, 23.663], [1.141, 3.192, 21.648], [6.452, 9.592, 20.053], [-0.636, 4.306, 20.085], [2.892, 6.04, 23.66], [2.844, 7.077, 19.653], [8.14, 8.442, 21.652], [4.643, 0.466, 21.844], [9.858, 0.334, 18.066], [4.602, 4.322, 18.071], [4.64, 5.716, 21.845], [0.989, 6.854, 17.922], [6.39, 9.852, 22.138], [1.339, 1.774, 17.653], [1.142, 7.187, 23.232], [4.636, 2.974, 19.548], [6.611, 5.024, 16.244], [6.395, 0.43, 18.54], [8.14, 0.465, 21.849], [2.909, 1.796, 19.686], [4.642, 1.937, 23.232], [6.383, 7.119, 19.622], [8.141, 1.938, 23.233], [4.64, 7.187, 23.234], [6.389, 6.041, 23.658], [2.876, 9.586, 19.876], [3.04, 0.358, 18.139], [6.411, 1.814, 19.965], [-0.608, 0.79, 23.658], [1.142, 1.939, 23.231], [-0.603, 7.109, 19.963], [-0.602, 9.619, 19.86], [1.147, 8.28, 19.461], [6.389, 4.603, 22.133], [-0.612, 1.813, 19.472], [-0.608, 4.603, 22.132], [3.18, 10.618, 16.136], [6.401, 4.355, 19.912], [8.285, 6.882, 17.944], [8.138, 8.248, 19.505], [1.144, 5.717, 21.841], [-0.622, 5.709, 18.582], [2.887, 8.481, 23.603], [8.14, 3.191, 21.649], [2.867, 5.56, 18.184], [8.267, 4.379, 18.14], [4.81, 9.594, 18.078], [6.126, 10.205, 15.152], [1.194, 2.047, 14.769], [9.619, 7.281, 15.162], [9.604, 1.915, 14.691], [7.664, 2.176, 14.813], [2.516, 4.928, 16.238], [1.397, 10.64, 15.401], [7.829, 3.475, 16.324], [3.46, 7.332, 14.931], [4.524, 3.152, 15.279], [1.194, 3.421, 16.282], [4.786, 1.611, 17.959], [0.535, 0.333, 12.475], [-0.629, 0.376, 15.982]]}, "run_times": ["melt and quench of 2 cells with the learned potential PET-MAD, 64 runs (160 atoms): 2,066 to 4,854 s each on 4 vCPUs (AMD EPYC, Intel Xeon).", "r²SCAN relaxation, 127 runs (160 atoms): 124 to 1,353 s each on 16 vCPUs (AMD EPYC, Intel Xeon).", "HSE06 single point, 4 runs (160 atoms): 469 to 1,361 s each on 16 vCPUs (AMD EPYC, Intel Xeon)."]}